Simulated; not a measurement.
{"title": "A matched pair for the selective deposition of HfO₂: HfCl₄, with SiPh(OMe)₃ as the inhibitor, on Cu(111) and on SiO₂", "precursor": "HfCl₄ [hafnium tetrachloride]", "inhibitor": "SiPh(OMe)₃ [trimethoxy(phenyl)silane]", "co-reactant": "H₂O [water]", "series": ["Selective deposition: each precursor, after SiPh(OMe)₃ [trimethoxy(phenyl)silane], on two surfaces. The first is bare Cu(111), and the second is amorphous SiO₂ with 4.1 OH per nm²", "Selective deposition: HfCl₄ [hafnium tetrachloride], after each inhibitor, on two surfaces. The first is bare Cu(111), and the second is amorphous SiO₂ with 4.1 OH per nm²"], "method": "Plane-wave PAW DFT, on periodic slabs. Learned potentials quenched any glass and proposed the poses and paths, and r²SCAN+rVV10 refined the lowest, so it gives the structures, bond lengths and charges. The other functionals' energies are single points on those structures, with hybrids only where the slab has a gap. A lower pose or path may exist, and only a few sorts of first reaction were searched. On a layer those were up to three sorts at what is left of the surface, and one attack on the inhibitor.", "known_errors": "Such calculations failed our test of whether they predict a measured selectivity. A kinetic rule, which we fixed beforehand, turned their energies into a call of growth on one surface, on the other, or with no selectivity. It was right for 22 of 50 published cases (44%), where always saying “no selectivity” is right for 25. Of the 25 selective cases it got 6 and had 3 backwards, and it called 9 of the other 25 selective. Where all the functionals agreed it was right for 19 of 38. On 24 further cases it got 11, as does that same guess. This tests the slabs, the energies and that rule together, and says nothing of any one energy's accuracy. The simpler comparisons of rates that are given here weren't tested themselves, and neither they nor the methods' agreement should be read as a forecast of whether or where a film grows. Each surface is one small, ideal patch, which is taken to stay as it is. A rate is that of the most reactive site that was found, however scarce, so a face with few such sites can seem as reactive as one with many. Steps, grain boundaries, dirt, later reactions, the precursor's decomposition in the gas and the growth of nuclei are left out, so a ratio of first steps' rates isn't a film's selectivity. This method's transition states missed our check against measurements: r²SCAN+rVV10 put 18 of 19, mostly of small molecules on silicon and metals, lower against the gas than experiments do, and was off by 0.38 eV on average (76% of their mean size, or 3.7 decades in a rate at 250 °C), and rev-vdW-DF2 by 0.30 eV (59%). A second check judged r²SCAN+rVV10's mean errors by pass marks that we fixed beforehand. Its measurements are mostly of small molecules, and its desorptions mostly of weakly bound ones, near 200 K. The 55 free-energy barriers to desorption from metals were 22% off, mostly too high, which passes, but is no better than guessing one value for all (rev-vdW-DF2 was 30% off, mostly too low, and misses). Without Au and Ag r²SCAN+rVV10's error is 32%, which would miss. The 31 on bare oxides and graphite were 18% off, which passes (rev-vdW-DF2 was 29% off, and misses). The 20 prefactors of desorption were 1.5 decades off, mostly too high, which only just passes, but is no better than guessing one value for all. The 16 free-energy barriers to a first reaction on metals were 26% off, mostly too low, which misses (rev-vdW-DF2 was 26% off, mostly too low, and misses). The 14 free-energy barriers to a layer's decomposition on metals were 51% off, mostly too high, which misses, and is no better than guessing one value for all (rev-vdW-DF2 was 50% off, and misses). The worst was four times too high, in a perfect layer that left its fragments no free site, and 3 more layers gave no value. The 10 chances that a precursor reacts at a collision were 4.2 decades off, too high in 8, which misses, and is no better than guessing one value for all (rev-vdW-DF2 was 4.0 decades off, too high in 8, and misses). About half of those references are our estimates from the dose that saturates a face, whereas the calculation is for its best site. The 12 chances that H₂ or CH₄ reacts at a collision with a metal were 1.6 decades off, too high in 12, which passes (rev-vdW-DF2 was 1.0 decades off, too high in 10, and passes). The 43 full layers' densities were 27% off, which misses. On metals the outcome was right for 42 of 43 molecules that react on heating, and 18 of 27 that leave whole, which misses. Another 5 of its slowest cases hadn't ended. No rate was checked for a precursor of Mo, Ru or Hf, on a native oxide, or for any precursor on a layer. The SiO₂ slab isn't in its lowest form. The values here count from the slab as it was prepared, unless they say otherwise.", "definitions": "Energies are electronic ones, in eV, with no zero-point term. A binding energy, a top and a reaction energy count from the surface and the molecule apart, and are negative where they lie lower. A reaction's top is its highest saddle, or what stands in for one, and its products may lie higher still. Its barrier is that top above the whole molecule's bound state, as it's given. No barrier was searched between that state and the gas or a path's start, so the desorption barrier is taken as the binding's size. A reaction's values are those of the site where its path was followed, and its product may lie lower at another. A table of the fastest reaction's rates takes each method's own fastest at each temperature. But on a layer each reaction's way in from the gas was followed too, and gives the top where it's the harder step. A layer's loss counts from the intact layer, with any co-reactant apart. It's that of one of the better-held molecules, so a weaker one may go sooner, and the last ones later. A method that has no value for it is given r²SCAN+rVV10's in the fates. Those and the uptakes are a freshly dosed layer's, before any co-reactant. A star marks what is bound to the surface, and ·H a molecule or ligand that has taken up a hydrogen.", "rates": {"about": "Rates are by transition-state theory, from each named method's energies on r²SCAN+rVV10's structures, with a value for each temperature. The spread is the range of the methods' logarithms. rev-vdW-DF2 and optB88-vdW are close kin, so their agreement shows little. Gases are ideal, with their translation, rigid rotation, symmetry number and spin. Calculated vibrations are r²SCAN+rVV10's harmonic ones, of the whole molecule and of the surface's light atoms that it engages. A small imaginary one counts as real, and any under 50 cm⁻¹ is raised to that. Vibrations from the clean face are r²SCAN+rVV10's harmonic ones for the same sort of state without the inhibitor, so they leave out any entropy that crowding takes. Estimated vibrations come from a rule of ours, which turns a gas's rigid motions into soft vibrations and is fitted to calculated ones, so their prefactors are only typical ones. On 919 calculated states, most of them outside that fit, it misses the free energy's thermal part by 12% on average (about 13-fold in a rate at 280 °C), and by far more with bulky ligands, so it's shifted to match a like calculated state where there is one. Every site is taken to cover 0.2 nm², to match the calculated one, to ignore its neighbours and to trap each molecule that strikes it while it's empty. Desorption follows from that by detailed balance. “At once” marks a constant over kT/h, about 10¹³ s⁻¹, where this theory fails and no spread is given. A reaction's rate is how fast an unreacted site is converted for good, if that were its only reaction. A product can fall back until its by-product leaves, or until a further step uses it up, which is assumed to take a second. Only the time that a site spends unreacted is counted, so a rate can exceed that step's. A layer's group that leaves as a molecule counts as lost only once it's in the gas. An H atom that splits off an arriving molecule on a metal is assumed not to return. The rate includes the wait for a molecule, so it can't exceed the collisions, and methods that all reach that limit may still differ on the barrier. Tunnelling, other conformers and a weakly bound molecule's free gliding are left out, so the spread isn't the whole error. These are single steps on an ideal face, and not rates of growth.", "celsius": [150, 250, 350], "pressures_Pa": {"precursor": 10, "inhibitor": 100, "co-reactant": 100}}, "surfaces": {"Cu(111)": {"is": "bare Cu(111)", "work_function_eV": {"r²SCAN+rVV10": 4.93}}, "SiO₂": {"is": "amorphous SiO₂ with 4.1 OH per nm²", "note": "This is one patch of 1.5 nm² of one glass, whose sites differ from each other and from other patches'. It has strained small rings, and hollows about 5 Å deep.", "slab's_band_edges_from_the_vacuum_eV": {"r²SCAN+rVV10": {"highest_filled": -8.15, "lowest_empty": -1.93}, "HSE06-D3(BJ)": {"highest_filled": -9.09, "lowest_empty": -1.75}}}}, "precursor_on_the_clean_surfaces": {"Cu(111)": {"cell": "0.88 nm², 64 atoms before the gas, 4×4 k-points and 510 eV", "whole_molecule": {"held_by": "4 bonds between its Hf and the face's Cu and 3 bonds between its Cl and the face's Cu", "shortest_distances_Å": {"its Hf to the face's Cu": 2.51, "its Cl to the face's Cu": 2.43}, "its_most_stretched_bond": "Hf–Cl, by 8%", "bader_charge_of_the_bound_molecule_e": -0.3, "binding_energy_eV": {"r²SCAN+rVV10": -1.24, "rev-vdW-DF2": -0.72, "optB88-vdW": -0.78, "spread": "0.52 eV (42%)"}, "vibrations": "calculated", "desorption": {"log10_prefactor_per_second_at_250_C": 16.5, "log10_rate_constant_per_second": {"r²SCAN+rVV10": [3.0, 5.6, 7.4], "rev-vdW-DF2": [9.2, 10.6, 11.6], "optB88-vdW": [8.5, 10.1, 11.1], "spread": [6.2, 5.0, 4.2]}}}, "fastest_reaction_by_r²SCAN+rVV10_at_250_C": {"equation": "HfCl₄ → HfCl₃* + Cl*", "doubts": ["Some of these results are doubtful; see the notes after them."], "sort": "scission of its Hf–Cl bond", "lengths_at_its_top_Å": {"Hf–Cl, parting": 2.95}, "bader_charge_of_the_gas's_atoms_at_its_end_e": -0.21, "barrier_eV": {"r²SCAN+rVV10": 0.13, "rev-vdW-DF2": 0.08, "optB88-vdW": 0.08, "spread": "0.05 eV (38%)"}, "top_eV": {"r²SCAN+rVV10": -1.11, "rev-vdW-DF2": -0.64, "optB88-vdW": -0.7, "spread": "0.47 eV (42%)"}, "reaction_energy_eV": {"r²SCAN+rVV10": -1.19, "rev-vdW-DF2": -0.71, "optB88-vdW": -0.77, "spread": "0.48 eV (40%)"}, "vibrations": "calculated", "log10_prefactor_per_second_at_250_C": 12.8, "notes_on_the_results": {"doubts": ["By r²SCAN+rVV10 at 250 °C its product mostly falls back, so its rate rests on the assumed further step, and would be higher if that is quicker, as when its parts move apart on the metal or one of them desorbs."]}}, "log10_rate_of_the_fastest_reaction_per_site_per_second": {"r²SCAN+rVV10": [0.0, -1.4, -3.1], "rev-vdW-DF2": [-4.6, -6.1, -7.0], "optB88-vdW": [-3.9, -5.5, -6.5], "spread": [4.6, 4.7, 3.9]}}, "SiO₂": {"cell": "1.45 nm², 101 atoms before the gas, 1×1 k-points and 540 eV", "whole_molecule": {"held_by": "2 bonds between its Hf and the face's O and 2 hydrogen bonds between its Cl and the face's H", "shortest_distances_Å": {"its Hf to the face's O": 2.32, "its Cl to the face's H": 2.36}, "its_most_stretched_bond": "Hf–Cl, by 6%", "bader_charge_of_the_bound_molecule_e": -0.04, "binding_energy_eV": {"r²SCAN+rVV10": -1.32, "rev-vdW-DF2": -1.03, "optB88-vdW": -1.28, "HSE06-D3(BJ)": -1.36, "ωB97M-V": -1.44, "spread": "0.41 eV (31%)"}, "vibrations": "calculated", "desorption": {"log10_prefactor_per_second_at_250_C": 17.4, "log10_rate_constant_per_second": {"r²SCAN+rVV10": [3.0, 5.7, 7.6], "rev-vdW-DF2": [6.4, 8.5, 9.9], "optB88-vdW": [3.5, 6.2, 8.0], "HSE06-D3(BJ)": [2.5, 5.4, 7.3], "ωB97M-V": [1.6, 4.6, 6.7], "spread": [4.8, 3.9, 3.2]}}}, "fastest_reaction_by_r²SCAN+rVV10_at_250_C": {"equation": "O–H* + HfCl₄ → O–HfCl₃* + HCl", "sort": "exchange of its Cl with the face's O–H", "lengths_at_its_top_Å": {"O–H, parting": 1.39, "H–Cl, forming": 1.43, "Hf–O, forming": 2.1}, "barrier_eV": {"r²SCAN+rVV10": 0.59, "rev-vdW-DF2": 0.57, "optB88-vdW": 0.59, "HSE06-D3(BJ)": 0.63, "ωB97M-V": 0.72, "spread": "0.15 eV (25%)"}, "top_eV": {"r²SCAN+rVV10": -0.73, "rev-vdW-DF2": -0.47, "optB88-vdW": -0.69, "HSE06-D3(BJ)": -0.73, "ωB97M-V": -0.72, "spread": "0.26 eV (36%)"}, "reaction_energy_with_the_by_product_in_the_gas_eV": {"r²SCAN+rVV10": -0.56, "rev-vdW-DF2": -0.43, "optB88-vdW": -0.59, "HSE06-D3(BJ)": -0.66, "ωB97M-V": -0.67, "spread": "0.24 eV (43%)"}, "desorption_barrier_of_the_by_product_eV": {"r²SCAN+rVV10": 0.5, "rev-vdW-DF2": 0.4, "optB88-vdW": 0.49, "HSE06-D3(BJ)": 0.43, "ωB97M-V": 0.49, "spread": "0.10 eV (20%)"}, "vibrations": "calculated", "log10_prefactor_per_second_at_250_C": 12.5}, "log10_rate_of_the_fastest_reaction_per_site_per_second": {"r²SCAN+rVV10": [4.2, 4.1, 4.0], "rev-vdW-DF2": [4.1, 3.7, 3.1], "optB88-vdW": [4.2, 4.1, 4.0], "HSE06-D3(BJ)": [4.2, 4.1, 4.0], "ωB97M-V": [4.1, 4.1, 4.0], "spread": [0.1, 0.4, 0.9]}}}, "inhibitor_on_the_clean_surfaces": {"Cu(111)": {"cell": "1.48 nm², 108 atoms before the gas, 3×3 k-points and 540 eV", "whole_molecule": {"held_by": "3 bonds between its C and the face's Cu", "shortest_distances_Å": {"its C to the face's Cu": 2.2}, "bader_charge_of_the_bound_molecule_e": -0.25, "binding_energy_eV": {"r²SCAN+rVV10": -1.53, "rev-vdW-DF2": -0.85, "optB88-vdW": -0.89, "spread": "0.68 eV (44%)"}, "vibrations": "calculated", "desorption": {"log10_prefactor_per_second_at_250_C": 19.3, "log10_rate_constant_per_second": {"r²SCAN+rVV10": [1.6, 5.0, 7.3], "rev-vdW-DF2": [9.7, 11.5, 12.8], "optB88-vdW": [9.2, 11.2, 12.4], "spread": [8.1, 6.5, 5.5]}}}, "fastest_reaction_by_r²SCAN+rVV10_at_250_C": {"equation": "SiPh(OMe)₃ → C₉H₁₃O₃Si* + H*, by C–H scission", "doubts": ["Some of these results are doubtful; see the notes after them."], "sort": "scission of one of its C–H bonds", "lengths_at_its_top_Å": {"C–H, parting": 1.68}, "bader_charge_of_the_gas's_atoms_at_its_end_e": -0.68, "barrier_eV": {"r²SCAN+rVV10": 1.57, "rev-vdW-DF2": 1.4, "optB88-vdW": 1.33, "spread": "0.24 eV (15%)"}, "top_eV": {"r²SCAN+rVV10": 0.04, "rev-vdW-DF2": 0.56, "optB88-vdW": 0.44, "spread": "0.52 eV"}, "reaction_energy_eV": {"r²SCAN+rVV10": -0.81, "rev-vdW-DF2": -0.14, "optB88-vdW": -0.25, "spread": "0.67 eV (83%)"}, "vibrations": "calculated", "log10_prefactor_per_second_at_250_C": 13.0, "notes_on_the_results": {"doubts": ["By r²SCAN+rVV10 at 250 °C its H could return within a second, so its rate holds only if that H is carried off."]}}, "log10_rate_of_the_fastest_reaction_per_site_per_second": {"r²SCAN+rVV10": [-4.2, -1.1, -0.8], "rev-vdW-DF2": [-6.6, -5.6, -4.9], "optB88-vdW": [-5.2, -4.5, -4.0], "spread": [2.4, 4.5, 4.1]}, "other_reactions": [{"equation": "SiPh(OMe)₃ → SiPh(OMe)₂* + OMe*", "r²SCAN+rVV10": {"top_eV": -0.39, "reaction_energy_eV": -0.8}, "notes_on_the_results": {"doubts": ["At 250 °C its product mostly falls back."]}}]}, "SiO₂": {"cell": "1.45 nm², 101 atoms before the gas, 1×1 k-points and 540 eV", "whole_molecule": {"held_by": "2 hydrogen bonds between its O and the face's H", "shortest_distances_Å": {"its O to the face's H": 1.67}, "bader_charge_of_the_bound_molecule_e": 0.09, "binding_energy_eV": {"r²SCAN+rVV10": -1.46, "rev-vdW-DF2": -1.38, "optB88-vdW": -1.76, "HSE06-D3(BJ)": -1.63, "ωB97M-V": -1.53, "spread": "0.38 eV (26%)"}, "vibrations": "calculated", "desorption": {"log10_prefactor_per_second_at_250_C": 20.0, "log10_rate_constant_per_second": {"r²SCAN+rVV10": [3.9, 7.0, 9.1], "rev-vdW-DF2": [4.9, 7.8, 9.7], "optB88-vdW": [0.3, 4.1, 6.6], "HSE06-D3(BJ)": [1.9, 5.4, 7.7], "ωB97M-V": [3.1, 6.3, 8.5], "spread": [4.6, 3.7, 3.1]}}}, "fastest_reaction_by_r²SCAN+rVV10_at_250_C": {"equation": "O–H* + SiPh(OMe)₃ → O–SiPh(OMe)₂* + MeOH", "sort": "exchange of its OMe with the face's O–H", "lengths_at_its_top_Å": {"O–H, parting": 1.34, "Si–O, parting": 1.77, "H–O, forming": 1.09, "Si–O, forming": 2.07}, "barrier_eV": {"r²SCAN+rVV10": 1.35, "rev-vdW-DF2": 1.34, "optB88-vdW": 1.36, "HSE06-D3(BJ)": 1.48, "ωB97M-V": 1.41, "spread": "0.14 eV (10%)"}, "top_eV": {"r²SCAN+rVV10": -0.11, "rev-vdW-DF2": -0.04, "optB88-vdW": -0.4, "HSE06-D3(BJ)": -0.14, "ωB97M-V": -0.11, "spread": "0.36 eV (327%)"}, "reaction_energy_with_the_by_product_in_the_gas_eV": {"r²SCAN+rVV10": -0.95, "rev-vdW-DF2": -0.85, "optB88-vdW": -1.18, "HSE06-D3(BJ)": -1.11, "ωB97M-V": -1.04, "spread": "0.33 eV (35%)"}, "desorption_barrier_of_the_by_product_eV": {"r²SCAN+rVV10": 0.52, "rev-vdW-DF2": 0.46, "optB88-vdW": 0.54, "HSE06-D3(BJ)": 0.49, "ωB97M-V": 0.49, "spread": "0.08 eV (15%)"}, "vibrations": "calculated", "log10_prefactor_per_second_at_250_C": 10.8}, "log10_rate_of_the_fastest_reaction_per_site_per_second": {"r²SCAN+rVV10": [-4.5, -3.4, -3.5], "rev-vdW-DF2": [-4.5, -4.0, -4.0], "optB88-vdW": [-4.6, -1.7, -1.1], "HSE06-D3(BJ)": [-6.1, -3.2, -3.2], "ωB97M-V": [-5.2, -3.3, -3.4], "spread": [1.6, 2.3, 2.9]}}}, "inhibitor_layers": {"Cu(111)": {"form": "a layer of SiC₉H₁₃O₃ from SiPh(OMe)₃, held by C–Cu and O–Cu bonds (SiPh(OMe)₃ → SiC₉H₁₃O₃* + ½ H₂)", "molecules_in_the_cell": 3, "molecules_per_nm2": 2.0, "height_Å": 6.5, "bonds_to_the_face": {"C–Cu": {"for_each_molecule": 2.0, "mean_Å": 2.15}, "O–Cu": {"for_each_molecule": 0.7, "mean_Å": 2.14}}, "share_of_the_face_hidden_from_above": 0.99, "widest_opening_from_above_Å": 0.5, "widest_opening_with_one_missing_Å": 3.1, "energy_of_adding_the_first_eV": {"r²SCAN+rVV10": -0.49, "rev-vdW-DF2": 0.03, "optB88-vdW": -0.14, "spread": "0.52 eV (106%)"}, "notes_on_the_results": {"doubts": ["By r²SCAN+rVV10 this form wouldn't be taken up in 100 s at 100 Pa and then stay for a second, between 100 and 300 °C, so the layer may not form.", "At 200 °C, with the inhibitor at 100 Pa and what it gives off at 0.1 Pa, this layer's free energy is about 1.2 eV a cell above that of the clean face, by r²SCAN+rVV10 and a lone molecule's thermal terms. So it would fill only with more of the inhibitor, or less of that gas."]}}, "SiO₂": {"form": "a layer of SiC₈H₁₁O₂ from SiPh(OMe)₃, held by Si–O bonds, in place of some of the face's H (SiPh(OMe)₃ + H* → SiC₈H₁₁O₂* + CH₄O)", "molecules_in_the_cell": 3, "molecules_per_nm2": 2.1, "height_Å": 5.2, "bonds_to_the_face": {"Si–O": {"for_each_molecule": 1.0, "mean_Å": 1.64}}, "hydrogen_bonds": {"the face's O–H to its O": {"for_each_molecule": 0.3, "mean_Å": 1.68}}, "share_of_the_face_hidden_from_above": 0.9, "widest_opening_from_above_Å": 2.0, "widest_opening_with_one_missing_Å": 5.1, "face's_protons_left_in_the_cell": {"O–H": 3}, "energy_of_adding_the_first_eV": {"r²SCAN+rVV10": -0.96, "rev-vdW-DF2": -0.93, "optB88-vdW": -1.13, "HSE06-D3(BJ)": -1.12, "ωB97M-V": -1.0, "spread": "0.20 eV (21%)"}, "loss_by_heat": {"equation": "C₈H₁₁O₂Si* + H* → C₆H₆ + C₂H₆O₂Si*", "doubts": ["Some of these results are doubtful; see the notes after them."], "top_eV": {"r²SCAN+rVV10": 1.72, "rev-vdW-DF2": 1.67, "optB88-vdW": 1.67, "HSE06-D3(BJ)": 1.93, "ωB97M-V": 1.82, "spread": "0.26 eV (15%)"}, "reaction_energy_with_the_by_product_in_the_gas_eV": {"r²SCAN+rVV10": -0.49, "rev-vdW-DF2": -0.43, "optB88-vdW": -0.24, "HSE06-D3(BJ)": -0.34, "ωB97M-V": -0.43, "spread": "0.25 eV (51%)"}, "vibrations": "calculated", "log10_rate_per_molecule_per_second": {"r²SCAN+rVV10": [-8.0, -4.1, -1.4], "rev-vdW-DF2": [-7.3, -3.5, -1.0], "optB88-vdW": [-7.3, -3.5, -0.9], "HSE06-D3(BJ)": [-10.4, -6.0, -3.1], "ωB97M-V": [-9.1, -5.0, -2.2], "spread": [3.1, 2.5, 2.2]}, "notes_on_the_results": {"doubts": ["The layer is crowded, in that its weakest molecule gains 0.4 eV less than a lone one in r²SCAN+rVV10. Any one molecule's loss can relieve that, so a fast loss may only thin the layer."]}}, "loss_by_H₂O": {"equation": "C₈H₁₁O₂Si* + H₂O → C₈H₁₂O₃Si + H*", "doubts": ["Some of these results are doubtful; see the notes after them."], "top_eV": {"r²SCAN+rVV10": 0.91, "rev-vdW-DF2": 0.92, "optB88-vdW": 0.93, "HSE06-D3(BJ)": 1.05, "ωB97M-V": 1.05, "spread": "0.14 eV (15%)"}, "reaction_energy_with_the_by_product_in_the_gas_eV": {"r²SCAN+rVV10": 0.79, "rev-vdW-DF2": 0.72, "optB88-vdW": 1.12, "HSE06-D3(BJ)": 0.94, "ωB97M-V": 0.99, "spread": "0.40 eV (51%)"}, "vibrations": "calculated", "log10_rate_per_molecule_per_second": {"r²SCAN+rVV10": [-9.7, -7.7, -6.3], "rev-vdW-DF2": [-9.8, -7.8, -6.4], "optB88-vdW": [-10.0, -7.9, -6.4], "HSE06-D3(BJ)": [-11.4, -9.0, -7.4], "ωB97M-V": [-11.3, -9.0, -7.4], "spread": [1.7, 1.3, 1.1]}, "notes_on_the_results": {"doubts": ["A stretch of its way has no located saddle, and a higher one may lie there.", "The layer is crowded, in that its weakest molecule gains 0.4 eV less than a lone one in r²SCAN+rVV10. Any one molecule's loss can relieve that, so a fast loss may only thin the layer."]}}, "notes_on_the_results": {"doubts": ["By r²SCAN+rVV10 this form wouldn't be taken up in 100 s at 100 Pa and then stay for a second, between 100 and 300 °C, so the layer may not form."]}}}, "precursor_on_a_full_layer": {"Cu(111)": "It wasn't calculated, since this layer isn't shown to stay at any of these temperatures, by any of the methods.", "SiO₂": {"note": "These take the layer as given, though r²SCAN+rVV10 doesn't show it to stay at 150 or 250 or 350 °C.", "cell": "1.45 nm², with 164 atoms in the slab and its layer, 1×1 k-points and a cutoff of 540 eV", "whole_molecule": {"held_by": "bonding of its Hf to the face's O, bonding of its Hf to an inhibitor's O and hydrogen bonding of its Cl to the face's H", "shortest_distances_Å": {"its Cl to the face's H": 2.58, "its Hf to an inhibitor's O": 2.29, "its Hf to the face's O": 2.25}, "height_of_its_Hf_above_the_undisturbed_layer's_highest_heavy_atom_Å": -2.7, "bader_charge_of_the_bound_molecule_e": -0.08, "binding_energy_eV": {"r²SCAN+rVV10": -1.46, "rev-vdW-DF2": -1.06, "optB88-vdW": -1.38, "HSE06-D3(BJ)": -1.41, "ωB97M-V": -1.64, "spread": "0.58 eV (40%)"}, "vibrations": "estimated", "desorption": {"log10_prefactor_per_second_at_250_C": 18.8, "log10_rate_constant_per_second": {"r²SCAN+rVV10": [1.3, 4.6, 6.9], "rev-vdW-DF2": [6.1, 8.5, 10.2], "optB88-vdW": [2.3, 5.4, 7.6], "HSE06-D3(BJ)": [1.9, 5.2, 7.3], "ωB97M-V": [-0.9, 2.9, 5.4], "spread": [7.0, 5.6, 4.8]}}}, "fastest_reaction_by_r²SCAN+rVV10_at_250_C": {"equation": "O–H* + HfCl₄ → O–HfCl₃* + HCl", "sort": "exchange of its Cl with the face's O–H", "lengths_at_its_top_Å": {"O–H, parting": 1.45, "H–Cl, forming": 1.42, "Hf–O, forming": 2.03}, "barrier_eV": {"r²SCAN+rVV10": 0.7, "rev-vdW-DF2": 0.61, "optB88-vdW": 0.65, "HSE06-D3(BJ)": 0.73, "ωB97M-V": 0.86, "spread": "0.25 eV (36%)"}, "top_eV": {"r²SCAN+rVV10": -0.76, "rev-vdW-DF2": -0.44, "optB88-vdW": -0.73, "HSE06-D3(BJ)": -0.68, "ωB97M-V": -0.78, "spread": "0.34 eV (45%)"}, "reaction_energy_with_the_by_product_in_the_gas_eV": {"r²SCAN+rVV10": -0.59, "rev-vdW-DF2": -0.36, "optB88-vdW": -0.62, "HSE06-D3(BJ)": -0.6, "ωB97M-V": -0.77, "spread": "0.41 eV (69%)"}, "desorption_barrier_of_the_by_product_eV": {"r²SCAN+rVV10": 0.37, "rev-vdW-DF2": 0.26, "optB88-vdW": 0.35, "HSE06-D3(BJ)": 0.27, "ωB97M-V": 0.36, "spread": "0.11 eV (30%)"}, "vibrations": "calculated and from the clean face and estimated", "log10_prefactor_per_second_at_250_C": 13.1}, "log10_rate_of_the_fastest_reaction_per_site_per_second": {"r²SCAN+rVV10": [4.1, 4.1, 4.0], "rev-vdW-DF2": [3.7, 2.8, 2.1], "optB88-vdW": [4.1, 4.1, 3.9], "HSE06-D3(BJ)": [4.0, 4.1, 3.7], "ωB97M-V": [2.9, 4.0, 4.0], "spread": [1.2, 1.3, 1.9]}, "other_reactions": [{"equation": "O–[C₈H₁₁O₂Si]* + HfCl₄ → O–HfCl₃* + [C₈H₁₁O₂Si]Cl, where the inhibitor's group is in square brackets", "r²SCAN+rVV10": {"top_eV": 1.07, "reaction_energy_with_the_by_product_in_the_gas_eV": 0.8}}]}}, "precursor_on_a_layer_with_one_molecule_missing": {"Cu(111)": "It wasn't calculated, since this layer isn't shown to stay at any of these temperatures, by any of the methods.", "SiO₂": {"note": "These take the layer as given, though r²SCAN+rVV10 doesn't show it to stay at 150 or 250 or 350 °C.", "cell": "1.45 nm², with 143 atoms in the slab and its layer, 1×1 k-points and a cutoff of 540 eV", "whole_molecule": {"held_by": "bonding of its Hf to the face's O", "shortest_distances_Å": {"its Hf to the face's O": 2.26}, "height_of_its_Hf_above_the_undisturbed_layer's_highest_heavy_atom_Å": -3.0, "bader_charge_of_the_bound_molecule_e": -0.04, "binding_energy_eV": {"r²SCAN+rVV10": -1.35, "rev-vdW-DF2": -1.14, "optB88-vdW": -1.46, "HSE06-D3(BJ)": -1.5, "ωB97M-V": -1.45, "spread": "0.36 eV (27%)"}, "vibrations": "estimated", "desorption": {"log10_prefactor_per_second_at_250_C": 17.6, "log10_rate_constant_per_second": {"r²SCAN+rVV10": [1.6, 4.7, 6.7], "rev-vdW-DF2": [4.0, 6.6, 8.4], "optB88-vdW": [0.3, 3.6, 5.8], "HSE06-D3(BJ)": [-0.2, 3.2, 5.5], "ωB97M-V": [0.4, 3.7, 5.9], "spread": [4.2, 3.4, 2.9]}}}, "fastest_reaction_by_r²SCAN+rVV10_at_250_C": {"equation": "O–H* + HfCl₄ → O–HfCl₃* + HCl", "sort": "exchange of its Cl with the face's O–H", "lengths_at_its_top_Å": {"O–H, parting": 1.49, "H–Cl, forming": 1.39, "Hf–O, forming": 2.06}, "barrier_eV": {"r²SCAN+rVV10": 0.6, "rev-vdW-DF2": 0.64, "optB88-vdW": 0.67, "HSE06-D3(BJ)": 0.8, "ωB97M-V": 0.6, "spread": "0.20 eV (33%)"}, "top_eV": {"r²SCAN+rVV10": -0.75, "rev-vdW-DF2": -0.51, "optB88-vdW": -0.78, "HSE06-D3(BJ)": -0.69, "ωB97M-V": -0.85, "spread": "0.34 eV (45%)"}, "reaction_energy_with_the_by_product_in_the_gas_eV": {"r²SCAN+rVV10": -0.59, "rev-vdW-DF2": -0.44, "optB88-vdW": -0.65, "HSE06-D3(BJ)": -0.67, "ωB97M-V": -0.77, "spread": "0.33 eV (56%)"}, "desorption_barrier_of_the_by_product_eV": {"r²SCAN+rVV10": 0.45, "rev-vdW-DF2": 0.35, "optB88-vdW": 0.42, "HSE06-D3(BJ)": 0.35, "ωB97M-V": 0.42, "spread": "0.10 eV (22%)"}, "vibrations": "calculated and from the clean face and estimated", "log10_prefactor_per_second_at_250_C": 13.1, "notes_on_the_results": {"doubts": ["The search met a form of the layer that lies 0.41 eV below the one that it was given, and its energies count from that."]}}, "log10_rate_of_the_fastest_reaction_per_site_per_second": {"r²SCAN+rVV10": [4.2, 4.1, 4.1], "rev-vdW-DF2": [4.1, 4.0, 3.6], "optB88-vdW": [4.1, 4.1, 4.1], "HSE06-D3(BJ)": [3.5, 4.1, 4.0], "ωB97M-V": [4.1, 4.1, 4.1], "spread": [0.7, 0.1, 0.5]}, "other_reactions": [{"equation": "O–[C₈H₁₁O₂Si]* + HfCl₄ → O–HfCl₃* + [C₈H₁₁O₂Si]Cl, where the inhibitor's group is in square brackets", "r²SCAN+rVV10": {"top_eV": 0.99, "reaction_energy_with_the_by_product_in_the_gas_eV": 1.17}, "notes_on_the_results": {"doubts": ["The search met a form of the layer that lies 0.41 eV below the one that it was given, and its energies count from that."]}}], "notes_on_the_results": {"doubts": ["The search met a form of the layer that lies 0.41 eV below the one that it was given, and its energies count from that."]}}}, "comparison": {"about": "These are calculated steps on ideal slabs, and no forecast of whether or where a film grows, even where the methods agree. A rule that we built on such steps called 22 of 50 published cases of selective deposition rightly (44%), where always saying “no selectivity” gets 25. What follows comes from the same states as the rates above. The precursor's uptake is how often an empty site gains it for at least a second. Where the bound molecule stays that long, every collision is assumed to count, less any that a calculated saddle before that state turns back. Otherwise it's the collisions times the chance of its likeliest reaction that leaves its central atom there. It has a range where a product can fall back or carry that atom off, or where the whole molecule, if it ignored its neighbours, would fill most sites but leaves within a second, as the further step that uses that state up takes a second or no time. Where r²SCAN+rVV10 has a by-product leave within that second, its calculated exit is the further step, and gives no range. By our own criterion the inhibitor stays where a lone molecule takes the layer's form within 100 s at 100 Pa, and then can't return to the gas within a second. A form that loses an H to a metal, or an acidic one to a bare metallic nitride's N or a metal's adsorbed O (whose hop to the metal is assumed), stays instead unless it's over 0.2 eV uphill in free energy, with that H adsorbed or gone as H₂ at 0.1 Pa, and always where we lack the H's energy. The layer is then taken to be complete, unless heat removes one of its molecules, or takes one over the top of a scission on a metal (other than a β hydrogen's), within a second, which may only thin it, and the precursor then has no rate. Nor has it where a form that wouldn't last crosses such a top, or loses one of two fragments other than H, sooner than it returns to the gas. Otherwise, where no form stays the surface is taken to be clean, though a few molecules may still break there, and where only another form does, whose layer wasn't calculated, the precursor has no rate. A layer is full by our own cut-off on what a further molecule gains, and a missing molecule's site is as it was before the inhibitor came. Further bonds, cross-links and reactions of a molecule's leftover ligands are left out, and only a few sorts of loss were searched. A form that has given off a by-product is assumed not to return, though on a hydroxylated oxide it might, by taking a neighbouring OH's proton.", "the_inhibitor's_fate": {"Cu(111)": {"r²SCAN+rVV10": ["doesn't stay", "doesn't stay", "doesn't stay"], "rev-vdW-DF2": ["doesn't stay", "doesn't stay", "doesn't stay"], "optB88-vdW": ["doesn't stay", "doesn't stay", "doesn't stay"]}, "SiO₂": {"r²SCAN+rVV10": ["reacts too slowly to stay", "reacts too slowly to stay", "reacts too slowly to stay"], "rev-vdW-DF2": ["reacts too slowly to stay", "reacts too slowly to stay", "reacts too slowly to stay"], "optB88-vdW": ["reacts too slowly to stay", "stays", "stays"], "HSE06-D3(BJ)": ["reacts too slowly to stay", "reacts too slowly to stay", "reacts too slowly to stay"], "ωB97M-V": ["reacts too slowly to stay", "reacts too slowly to stay", "reacts too slowly to stay"]}}, "log10_of_the_precursor's_uptake_on_Cu(111)_over_that_on_SiO₂": {"without the inhibitor": {"r²SCAN+rVV10": ["-3.0 to 0.0", "-5.5 to 0.0", "-7.1 to 0.0"], "rev-vdW-DF2": ["-8.7 to 0.1", "-9.8 to 0.4", "-10.1 to 0.9"], "optB88-vdW": ["-8.1 to 0.0", "-9.6 to 0.0", "-10.5 to 0.0"], "spread": [5.7, 4.3, 3.4]}}, "at_250_C": {"the inhibitor": "By r²SCAN+rVV10, on Cu(111) the inhibitor doesn't stay, and on SiO₂ it reacts too slowly to stay. On SiO₂ the inhibitor would react in about 10^3.4 s, so a longer dose or a slightly lower barrier would leave some of it. By optB88-vdW, on SiO₂ it stays.", "without the inhibitor": "By r²SCAN+rVV10, on Cu(111) the precursor is taken up by reacting (HfCl₄ → HfCl₃* + Cl*), at about 10^-1 s⁻¹, or at about 10^4 s⁻¹ if that product, which can fall back, is used up at once. On SiO₂ the precursor is taken up by reacting (O–H* + HfCl₄ → O–HfCl₃* + HCl), at about 10^4 s⁻¹. Its calculated uptake is left undecided between the two by all 3 methods."}}, "run_times": {"about": "Measured hours of all the calculations that this pair draws on, most of which other records share. A card is a GPU.", "programs": ["dft", "dft", "PET-MAD-S 1.6.0", "simple-dftd3 1.7"], "r²SCAN+rVV10": {"core_hours": 1701.66}, "rev-vdW-DF2": {"core_hours": 115.49}, "optB88-vdW": {"core_hours": 88.63}, "HSE06-D3(BJ)": {"core_hours": 68.52, "card_hours": 0.03}, "ωB97M-V": {"core_hours": 206.94, "card_hours": 0.12}, "searches, and other runs": {"core_hours": 618.23, "card_hours": 0.18}}}